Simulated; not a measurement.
{"formula": "Sr2RuRhSi2", "space_group": "P-4m2", "property": "phonon-limited electrical resistivity", "method": {"name": "An attempt at harmonic phonons and their coupling to each spin's electrons by linear response in PBEsol, without spin–orbit coupling", "program": "dft", "known_error": "It leaves out magnons and disorder of the spins, and in our tests it gave 0.24 to 0.79 times the measured resistivities of seven magnets that are ordered at 300 K, and Fe's current a polarisation of 21%, against 77% measured in a film (arXiv:2412.20531)."}, "notes": ["It's in PBEsol since we don't run r²SCAN's linear response on magnets."], "caution": "The crystal's structure or ground state is in some doubt; see the notes after the results.", "structure": {"cell": {"a": 4.175, "c": 8.55}, "sites": [["Sr", "2g", 0, 0.5, 0.2993], ["Ru", "1a", 0, 0, 0], ["Rh", "1b", 0.5, 0.5, 0], ["Si", "2g", 0, 0.5, 0.8684]], "relaxed_in": "r²SCAN", "starting_structure": "a calculated one from the Open Quantum Materials Database"}, "values": {"resistivity_300K_microohm_cm": null}, "ground_state": {"method": "r²SCAN", "program": "dft", "energy_above_hull_meV_per_atom": 0, "magnetic_order": "ferromagnetic"}, "notes_on_the_results": {"notes": ["No value is given. PBEsol loses its moments, so the response would be of another state than the ground state's. Either state may be the real one.", "The remaining notes are on the crystal's structure and ground state.", "DFT often gives a metal weak moments that the real one lacks, so this one's may not be real."]}, "run_times": {"this_property": ["PBEsol single point, 3 runs (6 atoms): from 11 s (64 k-points, spin-polarised) to 28 s (648 k-points, spin-polarised) on 4 vCPUs (Intel Xeon), summing to 52 s.", "PBEsol relaxation, 2 runs (6 atoms, 294 k-points): 7 s (2 steps) and 49 s (spin-polarised, 9 steps) on 4 vCPUs (Intel Xeon).", "Together these used 7.2 vCPU-minutes."]}}